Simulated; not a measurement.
{"formula": "MnTiS4", "space_group": "P2/m", "property": "one free layer's structure and bands, and the energy to peel it off the crystal", "method": {"name": "r²SCAN+rVV10, with HSE06 for the gap that is marked so", "program": "dft", "known_error": "Layers with moments or a Hubbard U are all but untested against measurement, and in our tests of r²SCAN+rVV10 on others its exfoliation energies lay within the wide scatter of measurements for three crystals and 35% under the one measurement for a fourth, the gaps of 11 monolayers were on average a fifth narrower than tunnelling spectra give on a substrate (which itself narrows them), and the ionisation energies of three dichalcogenides were within 0.15 eV of the usual values on a substrate, so that with the narrow gaps their affinities came out 0.4 to 0.6 eV too large, while wide-gap BN's ionisation energy was 1.5 eV too small. Those tests were all without HSE06."}, "notes": ["Those differ slightly, which adds to the error of any difference between the runs, and can by itself fail a check.", "The gap is called direct or indirect in the zone of the layer's magnetic cell.", "X lies along the layer's a, and Y along its b.", "The layer's values leave out spin–orbit coupling.", "The free layer keeps the order of spins that it has within the crystal, and no other was tried.", "The shortest contact between the crystal's layers is S–S.", "The layer was relaxed with about 14 Å of vacuum between its images, keeping its symmetry, and wasn't tested for distortions or unstable vibrations. Its cell is converged to about 0.3% by its stress, with any steps made between relaxations in fixed cells.", "The space group and the ground state are the bulk crystal's, as are the sizes of the errors in the later notes, though their warnings about the method hold for the layer too.", "The remaining notes are on the crystal's structure and ground state.", "r²SCAN+rVV10 can choose the wrong magnetic order, or give one to a crystal that really has none."], "caution": "Some of these results are doubtful; see the notes after them.", "values": {"exfoliation_energy_meV_per_Å2": 18.7, "exfoliation_energy_meV_per_atom": 61, "exfoliation_energy_from_a_better_stacking_meV_per_Å2": 20.5, "layer_band_gap_eV": 0.27, "layer_gap_is_direct": null, "layer_least_direct_gap_eV": 0.36, "layer_least_direct_gap_at": "Γ", "layer_band_gap_hse06_eV": 0.65, "layer_ionisation_energy_eV": 5.93, "layer_electron_affinity_eV": 5.66, "layer_magnetic_order": "antiferromagnetic", "layer_thickness_between_outermost_nuclei_Å": 2.8, "layer_strain_when_freed_percent": 0.0, "layer_spacing_in_the_crystal_Å": 5.88, "shortest_contact_between_layers_Å": 3.62}, "structure": {"free_layer": {"layer_group_in_its_standard_setting": "p2/m11", "cell": {"a": 3.376, "b": 11.588, "gamma": 90.0}, "columns": ["element", "x", "y", "height_Å", "moment_within_its_sphere_μB"], "atoms": [["Mn", 0.0, 0.0, 0.0, -2.92], ["Mn", 0.0, 0.5, 0.0, 2.92], ["Ti", 0.5, 0.25, 0.0, 0.0], ["Ti", 0.5, 0.75, 0.0, 0.0], ["S", 0.0, 0.163, -1.398, 0.02], ["S", 0.0, 0.6631, -1.398, -0.02], ["S", 0.5, 0.4222, -1.359, -0.06], ["S", 0.5, 0.9222, -1.359, 0.06], ["S", 0.5, 0.0778, 1.359, 0.06], ["S", 0.5, 0.5778, 1.359, -0.06], ["S", 0.0, 0.337, 1.398, -0.02], ["S", 0.0, 0.8369, 1.398, 0.02]], "relaxed_in": "r²SCAN+rVV10"}, "bulk_crystal": {"cell": {"a": 5.794, "b": 3.376, "c": 6.183, "beta": 107.85}, "sites": [["Mn", "1a", 0, 0, 0], ["Ti", "1e", 0.5, 0.5, 0], ["S", "2m", 0.2486, 0, 0.7627], ["S", "2n", 0.2314, 0.5, 0.2312]], "relaxed_in": "r²SCAN+rVV10", "starting_structure": "a calculated one from the Alexandria database"}}, "ground_state": {"method": "r²SCAN+rVV10", "program": "dft", "energy_above_hull_meV_per_atom": 32, "magnetic_order": "antiferromagnetic"}, "notes_on_the_results": {"notes": ["By an estimate from runs of rigid layers, the crystal would gain 1.8 meV/Å² by sliding its layers to another stacking.", "The layer's gap comes out indirect, with its valence top at Γ and its conduction bottom at X, but by under 0.1 eV, too little for the method to settle.", "In HSE06, by the DFT code, at the same positions and without spin–orbit coupling, the layer's gap is 0.65 eV. The crystal's gap in HSE06 is 0.48 eV.", "The cell given is the layer's magnetic one, with 2 times the area of its chemical cell.", "The remaining notes are on the crystal's structure and ground state.", "Calculated moments can open a gap as narrow as this crystal's in one that is really a metal, as r²SCAN's do in TaSe₂, though a real gap may also be wider."]}, "run_times": {"this_property": ["r²SCAN+rVV10 single point, 11 runs (12 atoms, spin-polarised): from 10 s to 26 s (both of those: 189 k-points) on 16 vCPUs (AMD EPYC), summing to 2.7 min.", "r²SCAN+rVV10 relaxation in a fixed cell, 3 runs (12 atoms, 27 k-points, spin-polarised, cell with vacuum): from 9 s (3 steps) to 16 s (4 steps) on 16 vCPUs (AMD EPYC), summing to 37 s.", "r²SCAN+rVV10 single point with band energies, 2 runs (12 atoms, 27 k-points, spin-polarised, cell with vacuum): 21 s (bands at 44 k-points) and 25 s (bands at 82 k-points) on 16 vCPUs (AMD EPYC).", "HSE06 single point with band energies, 2 runs (12 atoms, 10 k-points, spin-polarised, cell with vacuum): 27 s (bands at 3 k-points) and 32 s (bands at 5 k-points) on 32 vCPUs (AMD EPYC).", "HSE06 single point with band energies, 2 runs (12 atoms, 30 k-points, spin-polarised): 37 s (bands at 7 k-points) and 42 s (bands at 5 k-points) on 16 vCPUs (AMD EPYC).", "PBEsol+U single point, 12 runs (12 atoms, spin-polarised): from 7 s to 16 s (both of those: 12 k-points) on 4 vCPUs (AMD EPYC), summing to 2.3 min.", "PBEsol+U search for the lowest filling of the orbitals, 2 runs (12 atoms, spin-polarised, light settings): 7 s (6 k-points, cell with vacuum) and 20 s (12 k-points) on 4 vCPUs (AMD EPYC).", "HSE06 single point with band energies (12 atoms, 10 k-points, bands at 3 k-points, spin-polarised, cell with vacuum): 3.4 min on 32 vCPUs (AMD EPYC).", "HSE06 single point with band energies (12 atoms, 30 k-points, bands at 7 k-points, spin-polarised): 3.0 min on 16 vCPUs (AMD EPYC).", "Together these used 4.8 vCPU-hours."]}}